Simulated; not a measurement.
{"formula": "C13H13ClN2O", "space_group": "P-1", "property": "effective masses", "method": {"name": "r²SCAN+rVV10 without spin–orbit coupling or phonons, as the bare bands' conductivity masses, averaged over each edge's carriers at 300 K", "program": "The DFT code and BoltzTraP2 26.3.1"}, "notes": ["A carrier's mass is the harmonic mean over directions.", "The distance to the next band is the least at one k-point, among the states within 0.1 eV of the edge.", "Coordinates of k are in the reciprocal axes of the conventional cell.", "The remaining notes are on the crystal's structure and ground state.", "In a crystal of molecules, the gap in r²SCAN+rVV10 was typically 35 to 45% narrower than by G₀W₀ in our tests."], "structure": {"cell": {"a": 7.659, "b": 8.763, "c": 9.653, "alpha": 111.29, "beta": 95.23, "gamma": 106.18}, "sites": [["C", "2i", 0.0096, 0.0656, 0.2953], ["C", "2i", 0.01, 0.316, 0.5781], ["C", "2i", 0.0131, 0.4383, 0.7222], ["C", "2i", 0.0199, 0.9387, 0.158], ["C", "2i", 0.1254, 0.4893, 0.2599], ["C", "2i", 0.1335, 0.731, 0.5483], ["C", "2i", 0.1353, 0.8589, 0.6929], ["C", "2i", 0.1503, 0.1221, 0.4263], ["C", "2i", 0.1633, 0.8726, 0.1517], ["C", "2i", 0.2687, 0.5343, 0.3843], ["C", "2i", 0.2721, 0.6522, 0.5256], ["C", "2i", 0.2963, 0.053, 0.418], ["C", "2i", 0.3025, 0.9305, 0.2824], ["H", "2i", 0.0868, 0.1081, 0.9439], ["H", "2i", 0.1257, 0.4727, 0.8165], ["H", "2i", 0.1263, 0.3963, 0.1493], ["H", "2i", 0.1711, 0.7762, 0.0458], ["H", "2i", 0.2452, 0.2741, 0.6566], ["H", "2i", 0.2839, 0.0085, 0.9129], ["H", "2i", 0.3645, 0.8464, 0.8121], ["H", "2i", 0.3753, 0.4742, 0.3668], ["H", "2i", 0.3827, 0.6841, 0.6205], ["H", "2i", 0.4024, 0.0998, 0.52], ["H", "2i", 0.4131, 0.8749, 0.2749], ["H", "2i", 0.425, 0.3065, 0.8962], ["H", "2i", 0.482, 0.4536, 0.8379], ["O", "2i", 0.426, 0.3275, 0.8034], ["N", "2i", 0.1454, 0.2424, 0.5614], ["N", "2i", 0.2679, 0.9063, 0.8132], ["Cl", "2i", 0.4432, 0.2706, 0.1054]], "relaxed_in": "r²SCAN+rVV10", "starting_structure": "a measured one from the Crystallography Open Database"}, "values": {"electron_mass_mₑ": 3.5, "electron_masses_by_direction_mₑ": {"at 6° from b": 1.6, "at 11° from the normal to the bc plane": 4.8, "at 4° from the normal to the ab plane": 40}, "electron_density_of_states_mass_mₑ": 4.4, "effective_density_of_conduction_states_at_300_K_per_cm3": 2.3e+20, "conduction_bottom_at": "zone-boundary point k = (0, 0.5, 0)", "distance_to_the_next_conduction_band_eV": 0.32, "hole_mass_mₑ": 5.5, "hole_masses_by_direction_mₑ": {"at 19° from the normal to the ab plane": 3.4, "at 18° from a": 5.7, "at 17° from the normal to the ac plane": 13}, "hole_density_of_states_mass_mₑ": 5.6, "effective_density_of_valence_states_at_300_K_per_cm3": 3.3e+20, "valence_top_at": "zone-boundary point k = (0.5, 0, −0.5)", "distance_to_the_next_valence_band_eV": 0.07}, "ground_state": {"method": "r²SCAN+rVV10", "program": "dft", "energy_above_hull_meV_per_atom": 134, "magnetic_order": "none"}, "notes_on_the_results": {"on_the_method": {"known_error": "We have no test on crystals of molecules or on bands as narrow as its electrons' and holes', whose masses depend strongly on the functional, and whose real carriers often hop as small polarons."}}, "run_times": {"this_property": ["r²SCAN+rVV10 single point with band energies, 4 runs (60 atoms, 3×3×3 k-mesh): from 32 s (bands at 61 k-points) to 63 s (bands at 297 k-points) on 16 vCPUs (Intel Xeon), summing to 3.1 min.", "BoltzTraP2, band interpolation and Boltzmann transport (60 atoms, 4 bands, 318 irreducible k-points): 2 s on 4 vCPUs (AMD EPYC).", "Together these used 51 vCPU-minutes."]}}